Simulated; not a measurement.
{"formula": "HfSnO4", "space_group": "I-4m2", "property": "dielectric response", "method": {"name": "r²SCAN perturbation theory, at 0 K", "program": "dft", "known_error": "In our tests against measurements, in r²SCAN, electronic permittivities under 5, in transition metals' compounds, were typically 10% off (4 crystals), and static ones under 20 were 4% off (85, mostly measured at room temperature)."}, "notes": ["The indices and the reflectance, at normal incidence, hold well below the gap and above the vibrations, and the polarisability is by Clausius and Mossotti's relation. A single permittivity is a mean over directions, and the single index and the reflectance follow from the mean electronic permittivity. The principal indices are listed lowest first, and the birefringence is their spread.", "Tensors have x along a and y in the plane of a and b, and a Born tensor is that of the atom at its site's listed position, with a row for each direction of the field. An element's sites are numbered in the structure's order.", "The listed frequencies are harmonic, at Γ and transverse, with each degenerate set given once. Stability away from Γ wasn't calculated.", "The static permittivity is for a cell that keeps its shape, so it leaves out any part from a piezoelectric strain.", "The values leave out spin–orbit coupling.", "The remaining notes are on the crystal's structure and ground state.", "The gap in r²SCAN is typically 20 to 30% too narrow, by our tests."], "structure": {"cell": {"a": 3.962, "c": 10.615}, "sites": [["Hf", "2a", 0, 0, 0], ["Sn", "2c", 0, 0.5, 0.25], ["O", "4e", 0, 0, 0.202], ["O", "4f", 0, 0.5, 0.0521]], "relaxed_in": "r²SCAN", "starting_structure": "a calculated one from the Alexandria database"}, "values": {"static_permittivity": 10.1, "electronic_permittivity": 3.81, "ionic_permittivity": 6.3, "refractive_index": 1.95, "principal_refractive_indices": [1.948, 1.948, 1.962], "birefringence": 0.014, "reflectance_below_the_gap": 0.104, "electronic_polarisability_Å3_per_formula_unit": 9.62, "static_permittivity_tensor": [[10.3, 0, 0], [0, 10.3, 0], [0, 0, 9.77]], "electronic_permittivity_tensor": [[3.79, 0, 0], [0, 3.79, 0], [0, 0, 3.85]], "born_charges_e": [{"site": "Hf", "mean": 5.0, "tensor": [[5.05, 0, 0], [0, 5.05, 0], [0, 0, 4.91]]}, {"site": "Sn", "mean": 4.16, "tensor": [[4.13, 0, 0], [0, 4.13, 0], [0, 0, 4.21]]}, {"site": "O1", "mean": -2.17, "tensor": [[-1.2, 0, 0], [0, -2.82, 0], [0, 0, -2.5]]}, {"site": "O2", "mean": -2.41, "tensor": [[-1.06, 0, 0], [0, -4.1, 0], [0, 0, -2.06]]}], "infrared_active_frequencies_cm-1": [132, 193, 258, 273, 401, 534, 539, 721], "permittivity_that_each_adds": [0.09, 0.01, 0.05, 2.05, 1.91, 0.01, 2.16, 0.01], "other_optical_frequencies_cm-1": [510, 539], "highest_polar_longitudinal_frequency_cm-1": 763}, "ground_state": {"method": "r²SCAN", "program": "dft", "energy_above_hull_meV_per_atom": 75, "magnetic_order": "none"}, "notes_on_the_results": {"notes": ["Of the 6.30 that the ions add to the mean permittivity, 2.16 comes from the vibration at 539 cm⁻¹ (kinetic energy 93% O), 2.05 from that at 273 cm⁻¹ (88% O) and 1.91 from that at 401 cm⁻¹ (81% O and 15% Sn). The polar vibrations' mean frequency, weighted by what each adds and taken over inverse squares, is 359 cm⁻¹. That leaves out those under 193 cm⁻¹, which together add only 0.09.", "The lowest optical vibration's kinetic energy is 47% Sn, 38% Hf and 15% O, and the highest one's 97% O.", "The remaining notes are on the crystal's structure and ground state.", "Another structure of this formula, one from Alexandria in space group I4_1md, lies 26 meV per atom below the crystal."]}, "run_times": {"this_property": ["r²SCAN DFPT Γ-point phonons, permittivity and Born charges with their ground state (6 atoms, 128 k-points, further k-points of its own for the field's response): 40 s on 4 vCPUs (AMD EPYC)."]}}